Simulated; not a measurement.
{"formula": "Co2NbGa", "space_group": "Fm-3m", "property": "surface energy and work function", "of": {"face": "(1 1 1)", "terminations": ["Nb, with Co at 0.85 Å beneath it as cut", "Co, with Ga at 0.86 Å beneath it as cut"]}, "method": {"name": "r²SCAN on a slab", "program": "dft", "known_error": "In our r²SCAN tests on four faces of Fe and Ni, work functions were 0.25 to 1.0 eV too low, and Fe's mean surface energy matched measurement; other magnets' are untested."}, "notes": ["The slab was started in the crystal's magnetic order, and no other was tried at the face.", "The surface stress is rough: in our test on one face of a metal, it went from 0.8 to 1.9 N/m with the mesh and the thickness.", "The moments are sizes, for each element's outermost atoms, however deep those lie. Each is within a sphere whose radius is about 0.4 of its atom's shortest bond, so a change in that bond at the face changes the value by that alone.", "The cut breaks 26.3 Co–Nb (2.56 Å), 19.7 Co–Co (2.96 Å), 19.7 Nb–Ga (2.96 Å) and 13.2 Co–Ga (2.56 Å) bonds per nm², for the two new faces together.", "The slab's two sides differ, so its energy and stress are their means, and any pair of numbers is in the order of the terminations.", "The slab is bare and stoichiometric. A learned potential (PET-OMat) chose its cut and starting positions, from which r²SCAN relaxed it, with its middle held. A reconstruction may have been missed, and no other thickness was tried.", "The remaining notes are on the crystal's structure and ground state.", "r²SCAN can give a metal moments that are too large, or that the real one lacks, and can choose the wrong order."], "structure": {"cell": {"a": 5.924}, "sites": [["Co", "8c", 0.25, 0.25, 0.25], ["Nb", "4a", 0, 0, 0], ["Ga", "4b", 0.5, 0.5, 0.5]], "relaxed_in": "r²SCAN", "starting_structure": "a measured one from the Crystallography Open Database", "slab": {"atoms": 12, "thickness_A": 10.3, "surface_cell": {"a": 4.19, "b": 4.19, "gamma": 120.0}}}, "values": {"mean_surface_energy_J_per_m2": 2.81, "work_function_eV": [3.12, 3.84], "mean_tensile_surface_stress_averaged_over_directions_N_per_m": 3.5, "outer_atoms_move_out_from_slab_middle_A": [{"Nb": -0.13}, {"Co": -0.23}], "moment_within_spheres_of_topmost_atoms_μB": [{"Co": 0.28}, {"Co": 1.01}], "their_moment_within_spheres_in_the_crystal_μB": [{"Co": 1.18}, {"Co": 1.18}]}, "ground_state": {"method": "r²SCAN", "program": "dft", "energy_above_hull_meV_per_atom": 0, "magnetic_order": "ferromagnetic"}, "notes_on_the_results": {"notes": ["Another cut of this face gives 2.74 J/m²."]}, "run_times": {"this_property": ["The learned potential PET-OMat, first guess at the structure, which DFT may not use (4 atoms): 7 s on 4 vCPUs (Intel Xeon).", "The learned potential PET-OMat, screening and relaxations of candidate slabs, 3 runs (at most 96 atoms): from 16 s (1 face) to 65 s (7 faces) on 16 vCPUs, summing to 98 s.", "r²SCAN relaxation in a fixed cell, 5 runs (spin-polarised, cell with vacuum): from 25 s (12 atoms, 81 k-points, 5 steps) to 98 s (32 atoms, 49 k-points, 5 steps) on 16 vCPUs (AMD EPYC), summing to 4.6 min.", "r²SCAN single point, 7 runs (spin-polarised): from 21 s (12 atoms, 169 k-points, cell with vacuum) to 2.1 min (32 atoms, 100 k-points, cell with vacuum) on 16 vCPUs (AMD EPYC), summing to 6.5 min.", "r²SCAN single point, 3 runs (4 atoms, spin-polarised): from 50 s (3,211 k-points) to 1.7 min (4,030 k-points) on 4 vCPUs (AMD EPYC), summing to 3.5 min.", "Together these used 3.6 vCPU-hours.", "These runs were for 5 cuts of its faces together."]}}